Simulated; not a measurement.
{"material": "amorphous Al₁O₁.₂₉N₀.₁₄ on InGaAs₂", "family": "amorphous insulators on silicon, germanium and other cubic channels", "design": {"channel": "InGaAs2", "host": "Al", "guest": "Al", "share": 0.3, "nitrogen": 0.1}, "what": "one periodic stack of amorphous Al₁O₁.₂₉N₀.₁₄ and InGaAs₂(001), with two interfaces", "formula": "Al71Ga24In24As40N11O102", "method": "A stack is periodic, with two abrupt interfaces on InGaAs₂(001), and has no native oxide, interlayer, hydrogen or fixed charge. Both of the channel's faces end in Ga and In. The insulator has just enough extra anions to take the electrons of the faces' cut bonds. The channel is an unstrained, ordered cell of eight atoms, and not a random alloy. The insulator was melted and quenched between the faces by the learned potential PET-MAD, with every mass set to 25 u, under restraints that keep the channel whole, its back bonds free of anions, the anions apart and the film unpolarised. Then r²SCAN relaxed it for up to about eight steps at one k-point, with the channel's inner planes held, and lined up the two sides by the potentials at their atoms. The insulator's edges are medians over 6 cells of the glass alone, which PET-MAD quenched and r²SCAN relaxed. They are from PBE0 with 1/ε∞ of exact exchange, in one snapshot of PET-MAD's zero-point and 300 K vibrations. The channel's edges are HSE06's at r²SCAN's lattice, with the valence edge raised as spin–orbit coupling raises r²SCAN's. The code is our DFT code, but for the channel's lattice and spin–orbit shift and the glass's ε∞, which are VASP's.", "check_against_measurements": {"summary": "This method failed its check, against internal photoemission from one group on 12 channels and photoemission from seven groups on silicon. Between channels, a change in the insulator's conduction edge over the channel's valence edge was 0.68 eV off (root mean square), where 0.5 was allowed and predicting no change gives 0.70. A change of insulator was 0.69 eV off for electrons, against 0.64, and 0.87 for holes, against 0.92. Without silica, both were about twice as far off as predicting no change. Against internal photoemission, the conduction edges of insulators other than silica lay 0.5 eV too low on silicon, on average, and 0.5 eV too high on germanium. Barriers for holes were 0.7 eV too high on average, and Al₂O₃'s and HfO₂'s on silicon 0.9 to 2.3 eV too high. Nine of the alloy channels weren't compared, SiGe among them. The channel's gap, which the barrier for electrons subtracts, is unchecked, as are the density, the permittivity and the bonds.", "properties": {}}, "caveats": ["The potential feels no long-range field, and it sets where the ions near the interface end up, and so the interface's dipole. Melting eight pairs again in r²SCAN moved their mean barriers by up to 0.7 eV, and the standard errors leave that out.", "A stack has a gap if r²SCAN gives it over 0.3 eV at its one k-point. The others are averaged in, and the mean is unsound if they are the majority.", "By our own rule, a cell is partly crystallised if its cations' strongest Bragg peak is over half a perfect crystal's. Glassy ones have 0.15 to 0.4 of it, and some lie between.", "The hybrid's gaps of these glasses can miss those of real films by about 2 eV either way. Silica's is 9.9 eV against a measured 8.9 (Afanas'ev and Stesmans, 2000)."], "against_photoemission": "This very pair wasn't compared. In the check's Al₂O₃ on InGaAs₂, the insulator's conduction edge over the channel's valence edge is 0.27 eV below one group's measured value, and the barrier for holes is 1.33 eV above what follows from that group's gap of the insulator. Nitrogen moves the valence edge, and this design may miss by another amount.", "this_stack": {"electron_barrier_ev": 2.572, "hole_barrier_ev": 3.387, "r2scan_gap_at_one_k_point_ev": 1.516}, "mean_of_all_stacks": {"electron_barrier_ev": 2.822, "hole_barrier_ev": 3.137, "percent_with_a_gap": 100.0}, "partly_crystallised": false, "strongest_bragg_peak_of_the_cations": 0.165, "mean_atom_of_the_channel_faces": {"bonds_to_insulator_anions": 2.188, "bonds_to_insulator_cations": 0.625, "bonds_along_the_face": 0.0, "share_with_under_four_bonds": 0.0}, "largest_force_left_ev_angstrom": 0.056, "quench_ps": 13.8, "structure_from_learned_potential": {"lattice_angstrom": [[11.782, 0.0, 0.0], [0.0, 11.782, 0.0], [0.0, 0.0, 32.668]], "sites_fractional": [["Ga", 0.9779, 0.9699, 0.4443], ["In", 0.1995, 0.2234, 0.4567], ["Ga", 0.9645, 0.48, 0.4332], ["In", 0.2679, 0.7511, 0.4631], ["Ga", 0.4806, 0.0055, 0.4482], ["In", 0.7624, 0.247, 0.4489], ["Ga", 0.5198, 0.5282, 0.4443], ["In", 0.7338, 0.7814, 0.4519], ["As", 0.1117, 0.3662, 0.4014], ["As", 0.3658, 0.1372, 0.4078], ["As", 0.1217, 0.857, 0.4094], ["As", 0.3785, 0.6326, 0.4062], ["As", 0.6089, 0.3655, 0.4077], ["As", 0.8874, 0.1194, 0.402], ["As", 0.6026, 0.8889, 0.4028], ["As", 0.8685, 0.6416, 0.4035], ["Ga", 0.9992, 0.2468, 0.357], ["In", 0.2464, 0.9958, 0.3626], ["Ga", 0.9994, 0.7466, 0.3606], ["In", 0.2492, 0.4994, 0.3604], ["Ga", 0.4918, 0.2488, 0.3614], ["In", 0.7478, 0.9996, 0.3584], ["Ga", 0.4979, 0.7509, 0.3598], ["In", 0.745, 0.4973, 0.3618], ["As", 0.1151, 0.125, 0.3156], ["As", 0.385, 0.375, 0.3156], ["As", 0.1151, 0.625, 0.3156], ["As", 0.385, 0.875, 0.3156], ["As", 0.6151, 0.125, 0.3156], ["As", 0.885, 0.375, 0.3156], ["As", 0.6151, 0.625, 0.3156], ["As", 0.885, 0.875, 0.3156], ["Ga", 0.0, 0.0, 0.2705], ["In", 0.25, 0.25, 0.2705], ["Ga", 0.0, 0.5, 0.2705], ["In", 0.25, 0.75, 0.2705], ["Ga", 0.5, 0.0, 0.2705], ["In", 0.75, 0.25, 0.2705], ["Ga", 0.5, 0.5, 0.2705], ["In", 0.75, 0.75, 0.2705], ["As", 0.1151, 0.375, 0.2254], ["As", 0.385, 0.125, 0.2254], ["As", 0.1151, 0.875, 0.2254], ["As", 0.385, 0.625, 0.2254], ["As", 0.6151, 0.375, 0.2254], ["As", 0.885, 0.125, 0.2254], ["As", 0.6151, 0.875, 0.2254], ["As", 0.885, 0.625, 0.2254], ["Ga", 0.0, 0.25, 0.1803], ["In", 0.25, 0.0, 0.1803], ["Ga", 0.0, 0.75, 0.1803], ["In", 0.25, 0.5, 0.1803], ["Ga", 0.5, 0.25, 0.1803], ["In", 0.75, 0.0, 0.1803], ["Ga", 0.5, 0.75, 0.1803], ["In", 0.75, 0.5, 0.1803], ["As", 0.1151, 0.125, 0.1352], ["As", 0.385, 0.375, 0.1352], ["As", 0.1151, 0.625, 0.1352], ["As", 0.385, 0.875, 0.1352], ["As", 0.6151, 0.125, 0.1352], ["As", 0.885, 0.375, 0.1352], ["As", 0.6151, 0.625, 0.1352], ["As", 0.885, 0.875, 0.1352], ["Ga", 0.9938, 0.0066, 0.0891], ["In", 0.248, 0.2524, 0.0897], ["Ga", 0.9999, 0.5079, 0.0895], ["In", 0.2441, 0.756, 0.0889], ["Ga", 0.4976, 0.0079, 0.0901], ["In", 0.7494, 0.2521, 0.0895], ["Ga", 0.5054, 0.4993, 0.0916], ["In", 0.7532, 0.752, 0.0893], ["As", 0.1237, 0.3889, 0.0443], ["As", 0.3919, 0.1419, 0.0431], ["As", 0.1087, 0.8892, 0.0444], ["As", 0.3892, 0.6247, 0.05], ["As", 0.628, 0.3885, 0.045], ["As", 0.881, 0.1365, 0.0384], ["As", 0.6377, 0.9083, 0.0467], ["As", 0.8934, 0.6373, 0.0436], ["Ga", 0.9888, 0.2875, 0.0015], ["In", 0.2573, 0.0066, 0.0033], ["Ga", 0.0043, 0.7631, 0.996], ["In", 0.296, 0.47, 0.0013], ["Ga", 0.5049, 0.278, 0.9986], ["In", 0.7197, 0.0603, 0.9868], ["Ga", 0.5015, 0.7769, 0.0206], ["In", 0.7738, 0.504, 0.9979], ["O", 0.4087, 0.8594, 0.6522], ["O", 0.0443, 0.355, 0.6261], ["O", 0.1706, 0.6321, 0.8935], ["Al", 0.0948, 0.339, 0.8504], ["O", 0.6339, 0.4364, 0.7581], ["O", 0.6892, 0.7496, 0.8832], ["Al", 0.9105, 0.7117, 0.5887], ["O", 0.9746, 0.3415, 0.7076], ["Al", 0.7597, 0.0223, 0.5964], ["Al", 0.6794, 0.0271, 0.7377], ["Al", 0.6839, 0.7882, 0.6212], ["O", 0.2833, 0.4552, 0.6955], ["Al", 0.4037, 0.987, 0.8299], ["N", 0.2631, 0.668, 0.5226], ["O", 0.838, 0.4031, 0.46], ["O", 0.1992, 0.0033, 0.6755], ["Al", 0.1115, 0.6457, 0.7246], ["O", 0.9624, 0.0551, 0.9043], ["Al", 0.4312, 0.8597, 0.9516], ["O", 0.5976, 0.0874, 0.696], ["O", 0.8084, 0.0802, 0.7047], ["Al", 0.0718, 0.8322, 0.7826], ["Al", 0.7103, 0.6496, 0.7048], ["O", 0.3989, 0.3425, 0.635], ["O", 0.7665, 0.7158, 0.588], ["Al", 0.9561, 0.1553, 0.5179], ["Al", 0.0036, 0.4478, 0.5872], ["Al", 0.499, 0.3689, 0.7675], ["O", 0.0921, 0.85, 0.8985], ["O", 0.9802, 0.9251, 0.7017], ["Al", 0.8786, 0.8534, 0.6702], ["Al", 0.622, 0.841, 0.8452], ["Al", 0.4691, 0.732, 0.6733], ["O", 0.1938, 0.1071, 0.746], ["O", 0.7558, 0.5502, 0.5254], ["O", 0.0677, 0.2601, 0.8019], ["Al", 0.5153, 0.3953, 0.8547], ["O", 0.793, 0.5172, 0.7082], ["Al", 0.084, 0.7266, 0.8679], ["N", 0.6421, 0.6782, 0.7539], ["Al", 0.3525, 0.9971, 0.6719], ["O", 0.3928, 0.0268, 0.7227], ["Al", 0.4441, 0.4782, 0.9273], ["O", 0.6321, 0.6363, 0.4607], ["Al", 0.3035, 0.9675, 0.5164], ["Al", 0.9489, 0.5876, 0.8007], ["O", 0.7705, 0.1418, 0.625], ["O", 0.3063, 0.914, 0.8626], ["Al", 0.9361, 0.9028, 0.5227], ["O", 0.2291, 0.3347, 0.5075], ["Al", 0.3703, 0.2143, 0.6123], ["O", 0.2106, 0.5052, 0.6279], ["O", 0.8037, 0.1442, 0.5005], ["O", 0.9873, 0.3934, 0.8805], ["O", 0.9803, 0.9479, 0.7907], ["Al", 0.4061, 0.6069, 0.5339], ["O", 0.992, 0.7802, 0.5481], ["O", 0.9226, 0.846, 0.9591], ["O", 0.3001, 0.8059, 0.9325], ["O", 0.9611, 0.6659, 0.8485], ["O", 0.4038, 0.4904, 0.7657], ["O", 0.641, 0.0654, 0.5633], ["Al", 0.2525, 0.467, 0.7811], ["O", 0.4235, 0.7195, 0.725], ["Al", 0.6284, 0.1195, 0.828], ["Al", 0.9694, 0.3049, 0.764], ["O", 0.3402, 0.6575, 0.8416], ["N", 0.1755, 0.4625, 0.8286], ["O", 0.1513, 0.7807, 0.8236], ["O", 0.6219, 0.7125, 0.6636], ["O", 0.5308, 0.7453, 0.822], ["Al", 0.2062, 0.1987, 0.7889], ["O", 0.4205, 0.2115, 0.5578], ["O", 0.3862, 0.4602, 0.8745], ["Al", 0.2886, 0.9906, 0.7608], ["O", 0.373, 0.5443, 0.5814], ["Al", 0.2763, 0.2258, 0.5403], ["Al", 0.8656, 0.4697, 0.5078], ["Al", 0.7097, 0.0275, 0.5155], ["N", 0.5557, 0.9815, 0.8478], ["O", 0.7802, 0.0723, 0.8403], ["O", 0.02, 0.1499, 0.6568], ["O", 0.805, 0.7731, 0.7088], ["O", 0.9966, 0.1642, 0.5681], ["Al", 0.2262, 0.6749, 0.9421], ["Al", 0.8494, 0.9479, 0.8203], ["Al", 0.0734, 0.6593, 0.6421], ["O", 0.8991, 0.3954, 0.9732], ["O", 0.1255, 0.4702, 0.5561], ["O", 0.0354, 0.2423, 0.9489], ["Al", 0.2592, 0.5402, 0.8638], ["O", 0.8842, 0.8648, 0.8666], ["O", 0.8787, 0.8678, 0.4732], ["O", 0.1906, 0.0359, 0.9371], ["Al", 0.1523, 0.7647, 0.5489], ["O", 0.7709, 0.9082, 0.6365], ["N", 0.0543, 0.5503, 0.6854], ["Al", 0.6286, 0.6804, 0.9287], ["Al", 0.1418, 0.4175, 0.6661], ["O", 0.991, 0.1515, 0.7334], ["O", 0.3854, 0.8773, 0.0022], ["N", 0.4578, 0.2783, 0.7259], ["O", 0.0342, 0.2554, 0.4883], ["O", 0.5766, 0.8599, 0.596], ["Al", 0.5766, 0.0374, 0.9021], ["O", 0.5477, 0.7698, 0.962], ["O", 0.7194, 0.0175, 0.9225], ["O", 0.0059, 0.0209, 0.4983], ["Al", 0.3612, 0.4838, 0.6347], ["Al", 0.7274, 0.8116, 0.7569], ["Al", 0.9223, 0.0187, 0.7404], ["Al", 0.6244, 0.5975, 0.5127], ["Al", 0.4529, 0.9457, 0.6065], ["O", 0.7959, 0.9615, 0.7642], ["O", 0.5147, 0.2992, 0.8154], ["Al", 0.5056, 0.0961, 0.5414], ["O", 0.0101, 0.5069, 0.4869], ["O", 0.1505, 0.2137, 0.8736], ["O", 0.6075, 0.1968, 0.9647], ["O", 0.2665, 0.1107, 0.5061], ["Al", 0.3593, 0.5751, 0.7206], ["O", 0.8297, 0.9707, 0.5519], ["O", 0.5657, 0.0843, 0.49], ["O", 0.2215, 0.2153, 0.5915], ["O", 0.0133, 0.6994, 0.7645], ["Al", 0.7444, 0.3729, 0.7309], ["O", 0.3665, 0.9091, 0.4707], ["Al", 0.5489, 0.8475, 0.5412], ["Al", 0.6519, 0.2688, 0.9179], ["O", 0.798, 0.6003, 0.8128], ["O", 0.5969, 0.1741, 0.8788], ["Al", 0.0944, 0.1418, 0.915], ["O", 0.9316, 0.388, 0.5456], ["N", 0.4121, 0.0768, 0.6311], ["Al", 0.9407, 0.4863, 0.7124], ["N", 0.4312, 0.9553, 0.5497], ["O", 0.4657, 0.9855, 0.9295], ["Al", 0.3168, 0.3165, 0.7117], ["Al", 0.081, 0.3888, 0.513], ["Al", 0.1274, 0.1384, 0.6976], ["Al", 0.072, 0.2112, 0.6093], ["O", 0.9732, 0.4746, 0.767], ["O", 0.6581, 0.882, 0.5061], ["O", 0.198, 0.2662, 0.6821], ["O", 0.9617, 0.7722, 0.6368], ["O", 0.7623, 0.2866, 0.6868], ["Al", 0.2255, 0.9164, 0.9075], ["O", 0.5711, 0.522, 0.8303], ["O", 0.1231, 0.6801, 0.9781], ["O", 0.2287, 0.598, 0.7515], ["Al", 0.8201, 0.1089, 0.8937], ["N", 0.4184, 0.3785, 0.9701], ["O", 0.6033, 0.8934, 0.7453], ["O", 0.184, 0.8942, 0.5297], ["Al", 0.9239, 0.3352, 0.9229], ["O", 0.1726, 0.886, 0.7482], ["O", 0.5697, 0.3884, 0.9048], ["N", 0.3788, 0.8791, 0.7883], ["O", 0.3172, 0.0941, 0.8054], ["O", 0.6025, 0.1139, 0.7736], ["Al", 0.6636, 0.561, 0.7893], ["O", 0.4933, 0.5149, 0.5022], ["O", 0.7246, 0.5908, 0.9488], ["O", 0.7498, 0.8234, 0.8135], ["Al", 0.3007, 0.7955, 0.8259], ["Al", 0.4991, 0.79, 0.7652], ["O", 0.1443, 0.7461, 0.6842], ["O", 0.5298, 0.6988, 0.5373], ["Al", 0.4946, 0.1367, 0.7317], ["Al", 0.4845, 0.6274, 0.8523], ["O", 0.5117, 0.6136, 0.9051], ["O", 0.4182, 0.5931, 0.6662], ["N", 0.8013, 0.25, 0.9116], ["Al", 0.9085, 0.2114, 0.6888], ["O", 0.1618, 0.6977, 0.5971], ["O", 0.8231, 0.3003, 0.7672], ["Al", 0.956, 0.9051, 0.9128], ["Al", 0.7058, 0.1564, 0.6705], ["O", 0.9707, 0.5824, 0.6046], ["Al", 0.2217, 0.5656, 0.5772], ["Al", 0.8169, 0.7236, 0.8517], ["O", 0.3223, 0.565, 0.9462], ["Al", 0.1268, 0.8879, 0.6966], ["O", 0.251, 0.3242, 0.7628]]}, "structure_after_r2scan": {"lattice_angstrom": [[11.782, 0.0, 0.0], [0.0, 11.782, 0.0], [0.0, 0.0, 32.668]], "sites_fractional": [["Ga", 0.9763, 0.9567, 0.4463], ["In", 0.1958, 0.2074, 0.4579], ["Ga", 0.9624, 0.4691, 0.4361], ["In", 0.2627, 0.738, 0.4661], ["Ga", 0.4799, 0.9919, 0.4488], ["In", 0.7619, 0.2328, 0.4507], ["Ga", 0.5179, 0.5161, 0.4437], ["In", 0.7304, 0.7663, 0.4524], ["As", 0.1113, 0.359, 0.4036], ["As", 0.3667, 0.1301, 0.4092], ["As", 0.1206, 0.8478, 0.4103], ["As", 0.3781, 0.6277, 0.407], ["As", 0.6097, 0.3553, 0.4082], ["As", 0.8902, 0.1111, 0.4035], ["As", 0.6037, 0.8804, 0.4032], ["As", 0.8703, 0.6318, 0.4049], ["Ga", 0.9976, 0.2442, 0.3579], ["In", 0.2438, 0.9917, 0.3636], ["Ga", 0.9968, 0.7431, 0.361], ["In", 0.2463, 0.4959, 0.3616], ["Ga", 0.4896, 0.2445, 0.3613], ["In", 0.7463, 0.9971, 0.3592], ["Ga", 0.4954, 0.7475, 0.36], ["In", 0.7424, 0.4929, 0.3623], ["As", 0.1151, 0.125, 0.3156], ["As", 0.385, 0.375, 0.3156], ["As", 0.1151, 0.625, 0.3156], ["As", 0.385, 0.875, 0.3156], ["As", 0.6151, 0.125, 0.3156], ["As", 0.885, 0.375, 0.3156], ["As", 0.6151, 0.625, 0.3156], ["As", 0.885, 0.875, 0.3156], ["Ga", 0.0, 0.0, 0.2705], ["In", 0.25, 0.25, 0.2705], ["Ga", 0.0, 0.5, 0.2705], ["In", 0.25, 0.75, 0.2705], ["Ga", 0.5, 0.0, 0.2705], ["In", 0.75, 0.25, 0.2705], ["Ga", 0.5, 0.5, 0.2705], ["In", 0.75, 0.75, 0.2705], ["As", 0.1151, 0.375, 0.2254], ["As", 0.385, 0.125, 0.2254], ["As", 0.1151, 0.875, 0.2254], ["As", 0.385, 0.625, 0.2254], ["As", 0.6151, 0.375, 0.2254], ["As", 0.885, 0.125, 0.2254], ["As", 0.6151, 0.875, 0.2254], ["As", 0.885, 0.625, 0.2254], ["Ga", 0.0, 0.25, 0.1803], ["In", 0.25, 0.0, 0.1803], ["Ga", 0.0, 0.75, 0.1803], ["In", 0.25, 0.5, 0.1803], ["Ga", 0.5, 0.25, 0.1803], ["In", 0.75, 0.0, 0.1803], ["Ga", 0.5, 0.75, 0.1803], ["In", 0.75, 0.5, 0.1803], ["As", 0.1151, 0.125, 0.1352], ["As", 0.385, 0.375, 0.1352], ["As", 0.1151, 0.625, 0.1352], ["As", 0.385, 0.875, 0.1352], ["As", 0.6151, 0.125, 0.1352], ["As", 0.885, 0.375, 0.1352], ["As", 0.6151, 0.625, 0.1352], ["As", 0.885, 0.875, 0.1352], ["Ga", 0.9961, 0.0026, 0.0893], ["In", 0.2499, 0.2498, 0.0901], ["Ga", 0.0012, 0.5041, 0.0901], ["In", 0.2468, 0.7522, 0.0887], ["Ga", 0.5004, 0.0038, 0.0902], ["In", 0.7517, 0.2489, 0.0898], ["Ga", 0.5048, 0.498, 0.0912], ["In", 0.7551, 0.7495, 0.0896], ["As", 0.1229, 0.3827, 0.0443], ["As", 0.3913, 0.1351, 0.0439], ["As", 0.1093, 0.8818, 0.0447], ["As", 0.3858, 0.6173, 0.0477], ["As", 0.6277, 0.3843, 0.0461], ["As", 0.8803, 0.126, 0.0399], ["As", 0.6395, 0.9024, 0.0464], ["As", 0.8929, 0.6291, 0.0447], ["Ga", 0.9887, 0.2739, 0.0034], ["In", 0.2591, 0.9976, 0.0038], ["Ga", 0.0084, 0.7481, 0.998], ["In", 0.2897, 0.4603, 0.999], ["Ga", 0.5038, 0.2707, 0.0015], ["In", 0.7211, 0.0515, 0.987], ["Ga", 0.5029, 0.7697, 0.0215], ["In", 0.776, 0.4929, 0.9988], ["O", 0.4038, 0.8336, 0.654], ["O", 0.045, 0.3336, 0.6287], ["O", 0.1516, 0.618, 0.8949], ["Al", 0.0914, 0.3177, 0.8535], ["O", 0.6305, 0.4134, 0.7584], ["O", 0.6827, 0.7325, 0.8841], ["Al", 0.9105, 0.6906, 0.5912], ["O", 0.9644, 0.3176, 0.7112], ["Al", 0.755, 0.999, 0.5979], ["Al", 0.6729, 0.0021, 0.7387], ["Al", 0.6793, 0.7644, 0.6227], ["O", 0.281, 0.4304, 0.6985], ["Al", 0.3981, 0.9636, 0.8317], ["N", 0.2585, 0.6398, 0.524], ["O", 0.836, 0.3893, 0.4617], ["O", 0.1928, 0.9802, 0.6774], ["Al", 0.112, 0.6203, 0.727], ["O", 0.9576, 0.0367, 0.9062], ["Al", 0.4259, 0.8427, 0.9524], ["O", 0.5929, 0.0622, 0.6966], ["O", 0.804, 0.0569, 0.706], ["Al", 0.0665, 0.8115, 0.7834], ["Al", 0.7057, 0.6255, 0.7057], ["O", 0.3943, 0.3199, 0.6346], ["O", 0.7666, 0.6919, 0.5911], ["Al", 0.9523, 0.1366, 0.5201], ["Al", 0.0017, 0.4253, 0.5897], ["Al", 0.5002, 0.3418, 0.7692], ["O", 0.0869, 0.8354, 0.8988], ["O", 0.9753, 0.8997, 0.7035], ["Al", 0.8748, 0.8287, 0.6715], ["Al", 0.6129, 0.8194, 0.8454], ["Al", 0.4641, 0.7061, 0.6753], ["O", 0.1902, 0.0872, 0.7487], ["O", 0.7501, 0.5284, 0.5273], ["O", 0.0612, 0.24, 0.8045], ["Al", 0.5271, 0.3705, 0.856], ["O", 0.7907, 0.4943, 0.7099], ["Al", 0.0751, 0.7132, 0.8676], ["N", 0.6359, 0.6548, 0.7543], ["Al", 0.346, 0.9718, 0.6732], ["O", 0.3861, 0.0023, 0.724], ["Al", 0.4495, 0.4572, 0.9261], ["O", 0.6308, 0.6209, 0.4617], ["Al", 0.302, 0.9472, 0.5157], ["Al", 0.9404, 0.5711, 0.8008], ["O", 0.7677, 0.1183, 0.6263], ["O", 0.3029, 0.8895, 0.8648], ["Al", 0.931, 0.883, 0.5239], ["O", 0.2251, 0.3133, 0.5098], ["Al", 0.3657, 0.1897, 0.6139], ["O", 0.2098, 0.49, 0.6304], ["O", 0.8003, 0.1254, 0.5021], ["O", 0.9809, 0.3691, 0.8827], ["O", 0.973, 0.9246, 0.7923], ["Al", 0.4026, 0.5823, 0.5342], ["O", 0.9895, 0.7615, 0.5499], ["O", 0.9251, 0.8275, 0.9607], ["O", 0.2939, 0.7856, 0.9352], ["O", 0.9538, 0.6508, 0.8478], ["O", 0.4037, 0.4634, 0.7698], ["O", 0.6362, 0.0427, 0.5652], ["Al", 0.2535, 0.4449, 0.7883], ["O", 0.4172, 0.6928, 0.7272], ["Al", 0.6159, 0.1121, 0.8282], ["Al", 0.9617, 0.2843, 0.7674], ["O", 0.3339, 0.6358, 0.8477], ["N", 0.1826, 0.4358, 0.8367], ["O", 0.1475, 0.7617, 0.8241], ["O", 0.6167, 0.6885, 0.6649], ["O", 0.5237, 0.7187, 0.8233], ["Al", 0.1994, 0.1758, 0.7926], ["O", 0.4147, 0.1876, 0.5595], ["O", 0.3987, 0.4394, 0.8725], ["Al", 0.2833, 0.9681, 0.7628], ["O", 0.3719, 0.5214, 0.5824], ["Al", 0.2706, 0.2027, 0.5423], ["Al", 0.8627, 0.4508, 0.5106], ["Al", 0.7055, 0.0087, 0.5169], ["N", 0.5508, 0.9626, 0.848], ["O", 0.7737, 0.0556, 0.8412], ["O", 0.0155, 0.1284, 0.6593], ["O", 0.7999, 0.7491, 0.7098], ["O", 0.9927, 0.1433, 0.5704], ["Al", 0.2166, 0.6558, 0.9414], ["Al", 0.8404, 0.929, 0.8215], ["Al", 0.0764, 0.6346, 0.6438], ["O", 0.8984, 0.3804, 0.9751], ["O", 0.1242, 0.4463, 0.5592], ["O", 0.0335, 0.2231, 0.9515], ["Al", 0.2573, 0.5182, 0.8745], ["O", 0.8767, 0.847, 0.8682], ["O", 0.8763, 0.852, 0.4739], ["O", 0.1874, 0.0168, 0.9391], ["Al", 0.1482, 0.7393, 0.5484], ["O", 0.7672, 0.8846, 0.638], ["N", 0.0536, 0.5258, 0.6877], ["Al", 0.626, 0.6654, 0.93], ["Al", 0.1437, 0.3967, 0.6681], ["O", 0.9859, 0.1258, 0.7357], ["O", 0.3854, 0.8684, 0.0032], ["N", 0.4506, 0.253, 0.7286], ["O", 0.0302, 0.2367, 0.4902], ["O", 0.5718, 0.8355, 0.597], ["Al", 0.5723, 0.0149, 0.9021], ["O", 0.5434, 0.7545, 0.9629], ["O", 0.7139, 0.9974, 0.9238], ["O", 0.0031, 0.0021, 0.5011], ["Al", 0.3608, 0.4614, 0.6352], ["Al", 0.7212, 0.7877, 0.7578], ["Al", 0.9163, 0.9939, 0.7418], ["Al", 0.6207, 0.5776, 0.5132], ["Al", 0.4476, 0.9205, 0.608], ["O", 0.7893, 0.9379, 0.765], ["O", 0.5349, 0.2686, 0.8174], ["Al", 0.5013, 0.0739, 0.5433], ["O", 0.0067, 0.49, 0.4903], ["O", 0.1462, 0.19, 0.8754], ["O", 0.6043, 0.1841, 0.9689], ["O", 0.2595, 0.0891, 0.5075], ["Al", 0.3572, 0.5473, 0.7238], ["O", 0.825, 0.9494, 0.5533], ["O", 0.5624, 0.0658, 0.4921], ["O", 0.2165, 0.1903, 0.5936], ["O", 0.0105, 0.6777, 0.7651], ["Al", 0.7427, 0.3494, 0.7323], ["O", 0.3685, 0.8934, 0.4704], ["Al", 0.545, 0.8257, 0.542], ["Al", 0.6496, 0.2464, 0.9212], ["O", 0.792, 0.581, 0.8133], ["O", 0.5915, 0.1542, 0.8821], ["Al", 0.0894, 0.1212, 0.9172], ["O", 0.9285, 0.3676, 0.5481], ["N", 0.4068, 0.0516, 0.6326], ["Al", 0.9389, 0.4636, 0.7145], ["N", 0.4258, 0.9324, 0.5511], ["O", 0.4588, 0.9676, 0.9295], ["Al", 0.3079, 0.2929, 0.7173], ["Al", 0.0781, 0.3694, 0.5153], ["Al", 0.1217, 0.1152, 0.7005], ["Al", 0.068, 0.1888, 0.6118], ["O", 0.9685, 0.4538, 0.7697], ["O", 0.6544, 0.8625, 0.5073], ["O", 0.1922, 0.2443, 0.6863], ["O", 0.9629, 0.7499, 0.639], ["O", 0.7568, 0.2616, 0.6889], ["Al", 0.2211, 0.8971, 0.9091], ["O", 0.5752, 0.4982, 0.8316], ["O", 0.1271, 0.6585, 0.9821], ["O", 0.2265, 0.5705, 0.7555], ["Al", 0.8149, 0.0882, 0.8944], ["N", 0.421, 0.3734, 0.9719], ["O", 0.5967, 0.8692, 0.7466], ["O", 0.1858, 0.8596, 0.5221], ["Al", 0.9198, 0.3134, 0.9256], ["O", 0.1671, 0.8655, 0.7494], ["O", 0.5755, 0.369, 0.907], ["N", 0.3731, 0.8557, 0.7901], ["O", 0.3105, 0.071, 0.8085], ["O", 0.5958, 0.0894, 0.7738], ["Al", 0.6603, 0.5388, 0.7895], ["O", 0.4906, 0.4952, 0.5014], ["O", 0.7266, 0.581, 0.9501], ["O", 0.7425, 0.8022, 0.8144], ["Al", 0.2971, 0.7708, 0.8283], ["Al", 0.4931, 0.7654, 0.7668], ["O", 0.1454, 0.721, 0.6865], ["O", 0.5245, 0.6774, 0.5379], ["Al", 0.4892, 0.1111, 0.732], ["Al", 0.4785, 0.5969, 0.8539], ["O", 0.5112, 0.5935, 0.9072], ["O", 0.4179, 0.5656, 0.6688], ["N", 0.7984, 0.2251, 0.9165], ["Al", 0.9033, 0.1867, 0.6918], ["O", 0.1606, 0.6785, 0.5977], ["O", 0.8156, 0.2774, 0.7704], ["Al", 0.9509, 0.8873, 0.9139], ["Al", 0.7019, 0.1317, 0.6716], ["O", 0.9713, 0.5609, 0.6066], ["Al", 0.2209, 0.5453, 0.578], ["Al", 0.8097, 0.7054, 0.8526], ["O", 0.3029, 0.5326, 0.9344], ["Al", 0.1218, 0.863, 0.6978], ["O", 0.2472, 0.3031, 0.7683]]}, "definitions": "The barrier for holes is the channel's valence edge less the insulator's, and that for electrons is the insulator's conduction edge less the channel's. By our own rule, the glass's valence edge passes over one filled level for every 20 anions, which in oxides usually puts it 0.2 to 0.7 eV under the highest, and with nitrogen can put it further. Its conduction edge passes over up to as many empty levels that are spread over fewer than ten atoms.", "run_times": ["r²SCAN and HSE06 on the channel's crystal in our DFT code (8 atoms): 279 s on 16 vCPUs (AMD EPYC).", "melt, quench and vibrations of the glass with PET-MAD, 6 runs (124 atoms): 1,336 to 3,092 s each on 4 vCPUs (AMD EPYC, Intel Xeon).", "r²SCAN relaxation of the glass in our DFT code, 6 runs (124 atoms): 96 to 401 s each on 16 vCPUs (AMD EPYC, Intel Xeon).", "levels of the glass in our DFT code, once with HSE06 and twice with dielectric-dependent PBE0, 6 runs (124 atoms): 102 to 258 s each on 16 vCPUs (AMD EPYC, Intel Xeon).", "melt and quench of the insulator on the channel with PET-MAD, 10 runs (272 atoms): 821 to 1,471 s each on 16 vCPUs (AMD EPYC, Intel Xeon).", "r²SCAN relaxation of the stack in our DFT code, 10 runs (272 atoms): 190 to 401 s each on 16 vCPUs (AMD EPYC)."]}